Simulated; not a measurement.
{"formula": "Y4Pd12P", "space_group": "Im-3m", "property": "Bader charges", "method": {"name": "r²SCAN, with Bader's analysis of the density", "program": "our DFT code", "known_error": "In our tests on over 100 crystals, our DFT code's and VASP's mean charges of an element differed by 0.01 e in the median, and by about 0.3 e at most, in perchlorates, where our DFT code's match a calculation with all the electrons."}, "notes": ["A Bader charge is not an oxidation state: in a salt it's usually smaller, and in an alloy it also counts how the atoms share the space.", "Our own script averages the atoms' charges, and gives any maximum of the density on a bond between two like atoms of a non-metal or metalloid to those atoms.", "Electrons between the atoms, as in an electride, count as an atom's unless the density has a maximum there."], "structure": {"cell": {"a": 8.357}, "sites": [["Y", "8c", 0.25, 0.25, 0.25], ["Pd", "12d", 0.25, 0, 0.5], ["Pd", "12e", 0.2752, 0, 0], ["P", "2a", 0, 0, 0]], "relaxed_in": "r²SCAN", "starting_structure": "a calculated one from the Alexandria database"}, "values": {"mean_charges_e": {"Y": 1.77, "Pd": -0.59, "P": -0.01}, "mean_basin_volumes_Å3": {"Y": 13.8, "Pd": 18.7, "P": 12.4}}, "ground_state": {"method": "r²SCAN", "program": "our DFT code", "energy_above_hull_meV_per_atom": 0, "magnetic_order": "none"}, "run_times": {"this_property": ["Our DFT code, r²SCAN single point with Bader charges (17 atoms, 9×9×9 k-mesh): 12 s on 16 vCPUs (AMD EPYC)."]}}